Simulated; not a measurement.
{"formula": "FeNi6Au", "space_group": "P4/mmm", "property": "relaxed structure and formation energy", "method": {"name": "r²SCAN", "program": "dft", "known_error": "On magnetic metals in our tests, it missed measured formation enthalpies by 0.08 eV per atom and volumes by 2% on average. Its competing phases and elements may have used any of our builds. Put on one zero, their energies agreed within 0.13 meV per atom in nine of ten, but about one magnetic run in fifty ended in another state."}, "notes": ["A learned potential took the relaxation's first steps, and DFT finished it. No distortion of lower symmetry was looked for, except any that an order of spins or orbitals brings, so the crystal may be unstable against one.", "The values with spin–orbit coupling rest on a further run, with no atom moved and the spins started along c. All the others leave it out.", "The hull is built from a list of measured and predicted phases of these elements, in the same method. Most of those were relaxed by a learned potential and then loosely by DFT, which in a few left the potential's cell as it was.", "In our tests the cohesive energies of 22 transition metals missed by 0.4 eV per atom on average, and a compound carries its elements' errors in proportion.", "The states at the Fermi level are averaged over about 0.1 eV.", "A label such as Ni1 counts that element's sites, in the structure's order.", "The formation energy is relative to ferromagnetic bcc Fe, ferromagnetic fcc Ni and fcc Au.", "Our list of phases has no other structure of this formula, so none was compared.", "r²SCAN puts the magnetic metals Cr, Fe and Co too low in energy beside many of their compounds, so one that has been made can seem unstable, most of all where that element is among its competing phases. In our tests, the formation energies of CoSb, Co₂P, Zr₂Co, HfCo₂, FeGe, FeSi and Cr₃Si lay about 0.1 to 0.2 eV per atom above measured ones, but those of Pt's alloys with Cr or Fe (CrPt₃, FePt, FePt₃ and Fe₃Pt) lay about as far below.", "r²SCAN can give a metal moments that are too large, or that the real one lacks, and can choose the wrong order."], "values": {"formation_energy_eV_per_atom": -0.013, "energy_above_hull_meV_per_atom": 54, "cohesive_energy_eV_per_atom": 4.51, "band_gap_eV": 0.0, "states_at_fermi_level_per_eV_per_atom": 0.71, "unenhanced_sommerfeld_coefficient_mJ_per_K2_per_mol_of_atoms": 1.68, "density_g_per_cm3": 10.86, "volume_Å3_per_atom": 11.56, "magnetic_order": "ferromagnetic", "kind_of_order_is_decided_in_this_method": true, "net_moment_μB_per_formula_unit": 7.22, "formation_energy_with_spin_orbit_eV_per_atom": -0.022, "band_gap_with_spin_orbit_eV": 0.0, "states_at_fermi_level_with_spin_orbit_per_eV_per_atom": 0.77, "dimensions_of_bonding": 3, "is_polar": false, "nearest_neighbours_Å": {"Fe–Ni": 2.46, "Ni–Ni": 2.46, "Ni–Au": 2.54}, "neighbours": {"Fe": "12 Ni (8 at 2.46 and 4 at 2.54 Å) [cuboctahedron]", "Ni1": "8 Ni at 2.46 Å and 4 Fe at 2.54 Å [cuboctahedron]", "Ni2": "4 Au at 2.54 Å and 8 Ni at 2.62 Å [cuboctahedron]", "Ni3": "2 Fe at 2.46 Å, 8 Ni (2 at 2.46, 4 at 2.54 and 2 at 2.62 Å) and 2 Au at 2.62 Å [cuboctahedron]", "Au": "12 Ni (4 at 2.54 and 8 at 2.62 Å) [cuboctahedron]"}, "shortest_distances_of_other_pairs_Å": {"Fe–Au": 3.58, "Fe–Fe": 3.59, "Au–Au": 3.59}, "lowest_mixture_of_other_formulas": [{"formula": "FeNi8", "space_group": "I4/mmm", "share_of_atoms": 0.675, "formation_energy_eV_per_atom": -0.06, "structure_is_from": "Alexandria"}, {"formula": "FeNi3", "space_group": "Pm-3m", "share_of_atoms": 0.2, "formation_energy_eV_per_atom": -0.13, "structure_is_from": "the Materials Project"}, {"formula": "Au", "share_of_atoms": 0.125}], "energy_above_that_mixture_meV_per_atom": 54}, "structure": {"cell": {"a": 3.594, "c": 7.162}, "sites": [["Fe", "1a", 0, 0, 0], ["Ni", "1c", 0.5, 0.5, 0], ["Ni", "1d", 0.5, 0.5, 0.5], ["Ni", "4i", 0, 0.5, 0.2345], ["Au", "1b", 0, 0, 0.5]], "relaxed_in": "r²SCAN", "before_relaxation": {"source": "a guess, made by putting other elements into a known structure and scaling its cell", "space_group": "P4/mmm", "cell": {"a": 3.61, "c": 7.185}, "sites": [["Fe", "1a", 0, 0, 0], ["Ni", "1c", 0.5, 0.5, 0], ["Ni", "1d", 0.5, 0.5, 0.5], ["Ni", "4i", 0, 0.5, 0.2379], ["Au", "1b", 0, 0, 0.5]]}}, "run_times": {"relaxation_and_ground_state": ["The learned potential PET-OMat, first guess at the structure, which DFT may not use (8 atoms): 10 s on 4 vCPUs (AMD EPYC).", "r²SCAN single point, 9 runs: from 13 s (8 atoms, 100 k-points, spin-polarised) to 91 s (16 atoms, 256 k-points, spin-polarised, light settings) on 4 vCPUs (Intel Xeon), summing to 6.4 min.", "r²SCAN single point, 4 runs (spin-polarised): from 11 s (16 atoms, 256 k-points, light settings) to 34 s (16 atoms, 484 k-points) on 16 vCPUs, summing to 73 s.", "r²SCAN relaxation, 2 runs (spin-polarised): 6 s (8 atoms, 432 k-points, 4 steps) and 45 s (16 atoms, 484 k-points, 5 steps) on 16 vCPUs.", "r²SCAN single point with band energies (8 atoms, 968 k-points, bands at 234 k-points, spin-polarised): 12 s on 16 vCPUs (AMD EPYC).", "r²SCAN single point with density of states (8 atoms, 216 k-points, 1,728-point k-mesh for the density of states, spin-polarised): 14 s on 16 vCPUs (Intel Xeon).", "r²SCAN+SOC single point with density of states (8 atoms, 216 k-points, 1,728-point k-mesh for the density of states): 16 s on 16 vCPUs (AMD EPYC).", "Together these used 71 vCPU-minutes."]}}